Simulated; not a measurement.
{"formula": "NaMoSi2O6", "space_group": "C2/c", "property": "band gap", "method": {"name": "HSE06, without phonons or spin–orbit coupling", "program": "our DFT code", "known_error": "In our one test on a magnet of a 4d or 5d metal HSE06's gap was about 2 eV wider than the measured one, and in 44 magnetic insulators of 3d metals it missed by 0.7 eV on average."}, "notes": ["Whether the gap is direct is judged in the zone of the magnetic cell, which is twice as large as the crystal's primitive cell and folds its bands.", "Excitations within a partly filled d shell can absorb light far below this gap.", "An atomic sphere holds only a third to three quarters of a 4d or 5d ion's spin.", "The remaining notes are on the crystal's structure and ground state.", "In r²SCAN+U, our DFT code puts Mo₂O₃, of which our lists have no measured sample, 0.2 eV per Mo below a mixture of Mo and MoO₂, with the metal at its fitted energy. VASP, whose U acts on other orbitals, puts it 0.1 eV above. So the energy of a reaction in which trivalent Mo changes its valence is unsure by a few tenths of an eV per Mo, which can bear on the energy above the hull.", "The gap in r²SCAN+U may be too narrow, but a U on Mo or W can also open a gap in a crystal that is really a metal.", "r²SCAN+U can choose the wrong magnetic order, or give one to a crystal that really has none."], "caution": "Some of these results are doubtful; see the notes after them.", "values": {"band_gap_eV": 3.76, "gap_type": "indirect", "least_direct_gap_eV": 3.79, "sizes_of_the_largest_moments_within_atomic_spheres_μB": {"Mo": 1.72}}, "structure": {"cell": {"a": 9.697, "b": 9.366, "c": 4.95, "beta": 98.33}, "sites": [["Na", "4e", 0, 0.0863, 0.25], ["Mo", "4e", 0, 0.7214, 0.25], ["Si", "8f", 0.2038, 0.4086, 0.2875], ["O", "8f", 0.1193, 0.2811, 0.1352], ["O", "8f", 0.1306, 0.1109, 0.6643], ["O", "8f", 0.1548, 0.4429, 0.5977]], "relaxed_in": "r²SCAN+U (U = 2.7 eV on Mo)", "starting_structure": "a calculated one from the Alexandria database"}, "ground_state": {"method": "r²SCAN+U", "program": "our DFT code", "energy_above_hull_meV_per_atom": 65, "band_gap_eV": 3.69, "magnetic_order": "antiferromagnetic"}, "notes_on_the_results": {"notes": ["HSE06 can hold up moments and open a false gap in a compound of a 4d or 5d metal that is really a metal, as many ruthenates and molybdates are."]}, "run_times": {"this_property": ["Our DFT code, HSE06 single point with band energies (40 atoms, 18 k-points, bands at 7 k-points, spin-polarised): 1.8 min on 16 vCPUs (Intel Xeon).", "Our DFT code, PBEsol+U single point (40 atoms, 8 k-points, spin-polarised): 13 s on 4 vCPUs (Intel Xeon).", "Our DFT code, HSE06 single point (40 atoms, 18 k-points, spin-polarised): 92 s on 16 vCPUs (Intel Xeon).", "Together these used 53 vCPU-minutes."]}}